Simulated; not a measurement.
{"formula": "Sr6Sc2Al4O15", "space_group": "C2", "property": "point defect", "of": {"defect": "Mg on Sc's site"}, "method": {"name": "HSE06 supercell at one k-point, with the atoms held where r²SCAN left them after a search in PBEsol, and corrected for its size", "program": "VASP 6.6.1, with our DFT code for the band gap and the permittivities, and pydefect 0.10.1 for the correction", "known_error": "Only two deep acceptors' levels were checked, which were 0.06 and 0.13 eV deeper than measured; it binds localised holes less deeply than our study in r²SCAN, by up to 2 eV in the widest gaps."}, "notes": ["Charges from +3 to −1 were calculated, in a supercell of 108 atoms whose images lie 11.7 Å apart. There, at one mean-value k-point, away from Γ, VASP relaxed 15 defect structures with PBEsol, and then, with r²SCAN, the best at each charge that the defect held. A relaxation stops, often at its first step in the second functional, once it is predicted to gain under 4 meV more in the first or 8 meV in the second, and that gain is counted. One that runs out of steps may have up to 50 meV left. The size correction (after Kumagai and Oba) uses a static permittivity of 13.2 to 18.2 by axis.", "This Mg has no valence electron left to give once the defect's charge is −1, so at +1 the further holes are on the host's atoms. Only the nearest neighbours are listed, so longer bonds may be left out.", "The remaining notes are on the crystal's structure and ground state.", "The gap in r²SCAN is typically 20 to 30% too narrow, by our tests."], "caution": "Some of these results are doubtful; see the notes after them.", "values": {"host_band_gap_eV": 5.78, "stable_charges": [1, -1], "transition_levels": [{"charges": "+1/-1", "above_valence_band_eV": 0.93, "below_conduction_band_eV": 4.85}]}, "structure": {"cell": {"a": 17.215, "b": 5.626, "c": 7.559, "beta": 91.33}, "sites": [["Sr", "2a", 0, 0, 0], ["Sr", "2b", 0, 0.9401, 0.5], ["Sr", "4c", 0.1621, 0.5464, 0.9722], ["Sr", "4c", 0.1736, 0.5268, 0.4983], ["Sc", "4c", 0.1583, 0.0263, 0.2489], ["Al", "4c", 0.0153, 0.5007, 0.2283], ["Al", "4c", 0.1923, 0.0352, 0.7552], ["O", "2a", 0, 0.4846, 0], ["O", "4c", 0.0549, 0.2225, 0.2779], ["O", "4c", 0.0707, 0.6064, 0.6894], ["O", "4c", 0.0874, 0.7222, 0.2537], ["O", "4c", 0.1401, 0.03, 0.9535], ["O", "4c", 0.1616, 0.0296, 0.5303], ["O", "4c", 0.2383, 0.3012, 0.2278], ["O", "4c", 0.2472, 0.3006, 0.7664]], "relaxed_in": "r²SCAN", "starting_structure": "a guess, made by putting other elements into another crystal's structure, and relaxing or resizing it with learned potentials"}, "ground_state": {"method": "r²SCAN", "program": "our DFT code", "energy_above_hull_meV_per_atom": 0, "magnetic_order": "none"}, "notes_on_the_results": {"notes": ["VASP then ran HSE06 on three of the defect's structures and on the perfect cell, with the atoms held. Those are the states that were stable in r²SCAN or might become so, and the hybrid hasn't tested any other charge. The valence-band top is the perfect cell's highest level, moved by r²SCAN's step from its k-point to the true top, and the gap of 5.8 eV is HSE06's by our DFT code.", "As the Fermi level rises through the gap, the defect's charge goes from +1 to −1. (+1/−1) lies 0.93 eV above the valence-band top and 4.85 eV below the conduction-band bottom. It takes more than one electron at once (negative U), and there the charge 0 lies 0.23 eV higher.", "Counting from the valence-band top, the study from r²SCAN's energies, in the same gap, has (+1/0) unsettled at 0.34 eV; (0/−1) at 1.31 eV. That study's energy at a charge of 0 isn't plain r²SCAN's, whose self-interaction tends to spread a carrier. The trapped hole's energy is taken from its orbital, as calculated in the same structure without that carrier.", "At a charge of −1, it has 6 O at 2.05 to 2.32 Å, where Sc had 6 O at 2.07 to 2.25 Å. At a charge of +1, it has 5 O at 1.96 to 2.17 Å, where Sc had 6 O at 2.07 to 2.25 Å (of which 1 O is now 2.51 Å away), and lies 0.4 Å off the site, and one O atom has moved 1.4 Å off its site, and two O have formed a bond of 1.53 Å.", "At a charge of +1, HSE06 leaves a force of 1.0 eV/Å, net of any in the perfect cell, on an atom, so that state might gain up to some tenths of an eV by relaxing. With self-interaction taken out, the study in r²SCAN traps a hole 1.31 eV from the valence-band top, at a charge of 0. Methods can differ by half an eV or more on such a carrier, even on one structure.", "HSE06 often makes so wide a gap too narrow, by a few tenths of an eV or, in the widest, by over 2 eV, so levels may lie further from one edge or both than is given, and one just inside the true gap may be missed."]}, "run_times": {"this_property": ["Our DFT code, r²SCAN single point (27 atoms, 24 k-points): 25 s on 4 vCPUs (Intel Xeon).", "Our DFT code, HSE06 single point with band energies (27 atoms, 15 k-points, bands at 2 k-points): 97 s on 16 vCPUs (Intel Xeon).", "Our DFT code, r²SCAN single point with band energies (27 atoms, 50 k-points, bands at 4 k-points): 13 s on 16 vCPUs (Intel Xeon).", "Our DFT code, r²SCAN DFPT Γ-point phonons, permittivity and Born charges with their ground state (27 atoms, 24 k-points, further k-points of its own for the field's response): 82 s on 16 vCPUs (Intel Xeon).", "pydefect, finite-size charge corrections, 27 runs: 2 to 6 s each on 4 vCPUs, summing to 74 s.", "Its runs, timed or not, include those on the perfect crystal, and the semilocal search for the defect's structures."]}}